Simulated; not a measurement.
{"material": "amorphous La₆₇Hf₂₅Ta₈ oxide", "nominal_atomic_percent": {"Hf": 9.24, "La": 24.77, "O": 63.03, "Ta": 2.96}, "how_its_cells_were_made": "The learned potential PET-MAD-S 1.6 cooled 6 melts of about 101 atoms (starting temperature 3900 to 4500 K) at 86 to 99 K/ps, with its pressure corrected to DFT's, to 45% of their starting temperature, and then to 300 K in a few ps. VASP, in r²SCAN+rVV10 without spin, then relaxed each glass's atoms and volume at 0 K. Springs kept the hot anions from pairing. So fast a quench leaves more disorder than a real glass has, and the composition may really crystallise or unmix.", "cell": "Number 5 of 6. One cell's values scatter about the glass's.", "atoms_in_the_cell": {"Hf": 9, "La": 25, "O": 63, "Ta": 3}, "structure": {"method": "A learned potential's quench, last relaxed in r²SCAN+rVV10 by our DFT code.", "cubic_cell_side_angstrom": 11.519, "positions_angstrom": {"Hf": [[4.39, 9.65, 5.18], [11.47, 1.08, 9.83], [10.9, 10.52, 1.42], [11.2, 4.82, 2.47], [5.2, 7.08, 3.31], [2.88, 1.65, 5.6], [9.57, 11.0, 7.6], [5.48, 1.77, 2.5], [0.44, 3.3, 6.7]], "La": [[2.58, 10.56, 2.6], [8.31, 2.97, 7.96], [1.21, 10.39, 6.47], [2.33, 6.75, 5.85], [10.04, 8.7, 10.31], [5.54, 3.88, 11.21], [5.06, 7.88, 11.36], [2.03, 2.25, 0.7], [10.07, 1.23, 4.66], [8.41, 4.84, 4.79], [2.08, 9.64, 9.94], [6.3, 1.06, 5.72], [7.43, 6.26, 9.09], [8.84, 2.4, 1.61], [2.14, 5.55, 9.42], [7.97, 0.59, 10.51], [3.64, 1.67, 8.91], [8.22, 6.72, 1.48], [7.57, 8.2, 6.29], [7.46, 10.21, 2.8], [5.15, 4.59, 6.69], [3.09, 4.34, 3.32], [1.74, 7.38, 1.44], [10.43, 4.69, 10.59], [10.64, 8.1, 4.29]], "O": [[9.96, 3.36, 3.42], [9.68, 1.12, 8.74], [3.18, 3.64, 10.29], [11.41, 10.6, 8.62], [1.84, 0.55, 10.31], [4.43, 2.23, 6.8], [0.29, 7.91, 6.48], [2.5, 0.56, 7.32], [9.85, 6.24, 3.16], [2.25, 3.62, 5.65], [1.09, 6.09, 3.46], [6.27, 4.22, 8.82], [4.24, 5.84, 4.71], [0.62, 5.31, 7.18], [3.44, 5.9, 7.69], [0.54, 9.22, 0.01], [2.83, 7.45, 10.63], [9.32, 7.94, 8.11], [8.12, 10.19, 8.73], [7.06, 3.28, 6.01], [8.3, 2.84, 10.54], [9.61, 6.56, 5.87], [3.92, 6.47, 1.8], [6.36, 10.18, 10.81], [7.29, 1.45, 3.58], [11.34, 2.49, 11.2], [5.42, 10.99, 3.98], [10.21, 11.38, 11.13], [6.1, 8.32, 8.88], [4.3, 10.71, 9.51], [6.83, 5.89, 3.31], [3.63, 9.83, 0.43], [3.95, 0.63, 1.56], [6.48, 0.65, 8.57], [10.06, 3.23, 6.2], [2.85, 11.2, 4.83], [6.99, 6.07, 6.66], [6.39, 6.06, 11.24], [9.6, 0.09, 2.55], [8.52, 0.71, 6.41], [8.54, 8.94, 4.35], [0.49, 9.3, 2.75], [6.44, 0.26, 1.21], [4.12, 3.21, 1.62], [0.61, 2.62, 8.53], [9.54, 5.13, 8.35], [1.14, 3.39, 2.51], [10.49, 10.51, 5.87], [5.09, 1.45, 10.78], [5.73, 10.21, 6.79], [0.54, 5.56, 0.69], [4.31, 2.19, 4.15], [0.04, 6.97, 9.28], [3.04, 8.91, 6.54], [9.34, 9.05, 1.22], [6.7, 3.05, 1.53], [9.56, 4.57, 1.14], [6.23, 8.26, 1.89], [9.08, 6.7, 10.8], [0.71, 1.51, 5.6], [0.91, 0.31, 1.68], [5.8, 8.28, 4.84], [3.46, 8.55, 3.7]], "Ta": [[6.03, 10.25, 8.68], [10.66, 6.65, 7.53], [4.91, 11.29, 0.06]]}}, "density": {"method": "The volume that VASP's r²SCAN+rVV10 gave after the learned potential's quench.", "known_error": "It was 4% from the measured density (root mean square) in 45 oxide glasses and dense films.", "g_per_cm3": 7.2}, "thermal_conductivity": {"method": "Calculated by the harmonic theory of Allen and Feldman, in r²SCAN+rVV10 without spin, by our plane-wave PAW DFT code. That relaxed the cell's atoms again at its volume, to 0.003 eV/Å, and found its force constants by perturbation theory, at 500 eV and Γ. They were interpolated to 4×4×4 wavevectors, with the long-ranged forces of the Born charges. A mode's diffusivity sums its couplings to the others by the heat flux, and we gave that sum's delta function a Gaussian's standard deviation of 0.9 meV, which is four spacings of the lower half of the modes. The modes have Bose–Einstein statistics, and the structure is frozen at every temperature. Anharmonicity, the long free paths of sound waves, any electrons' heat and a film's interfaces are left out.", "known_error": "It usually reads low, and it failed its check on films. For about 55 bulk oxide glasses at room temperature, it gave a median 0.8 of the measured value, and 0.65 to 1.1 for eight in ten. About a quarter of those were measured as diffusivities, which we multiplied by our own heat capacities. For 19 oxide and nitride films the median was 0.8 too, but that range was 0.5 to 1.6, and it predicted the changes between one laboratory's films no better than assuming none. In–Zn and In–Ga–Zn oxides read 0.45 to 0.75, and no oxide of Hf or Zr could be checked. Other temperatures are nearly unchecked, and the cold values can be much lower still, as Si₃N₄'s was at 100 K.", "cautions": ["Some of these results are doubtful; see the notes after them."], "at_300_k_w_per_m_k": 0.74, "along_x_y_and_z_at_300_k_w_per_m_k": [0.752, 0.699, 0.77], "by_temperature_w_per_m_k": {"100 K": 0.417, "150 K": 0.549, "200 K": 0.639, "250 K": 0.699, "300 K": 0.74, "400 K": 0.788, "500 K": 0.814, "600 K": 0.829}, "notes_on_the_results": {"cautions": ["In this cell, the Bragg reflections are near or over our limit for a glass, so there may be some crystalline order."]}}, "dielectric_response": {"method": "Perturbation theory in r²SCAN+rVV10 by our DFT code, on a shifted 2×2×2 mesh, with the ions' part from the harmonic modes at Γ. One soft mode can dominate that part in a cell.", "known_error": "These weren't themselves checked against measurements. In 356 oxide cells both constants were a median 2% above those of a method in VASP, whose static constant erred by about 25% against measured oxides. That one was 1.6 to 1.8 times too high for five of nine films with much La or Zr, and only 0.4 to 0.6 of the four highest measured constants, those of Nb₂O₅, SrTa₂O₆, LaLuO₃ and a bismuth borate.", "electronic_dielectric_constant": 4.32, "static_dielectric_constant": 26.9, "mean_born_charges_e": {"Hf": 4.76, "La": 4.16, "O": -2.61, "Ta": 5.79}}, "run_times": ["r²SCAN+rVV10 relaxation, perturbation theory with a field and Allen–Feldman sums in our DFT code (100 atoms): 852 s on 16 vCPUs (AMD EPYC)."]}